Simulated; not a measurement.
{"material": "amorphous SiO₂/largely crystalline HfO₂ with an oxide layer of 75% Dy and 25% Sr", "family": "dipole layers between amorphous silica and largely crystalline hafnia", "design": {"dopant": "Dy", "codopant": "Sr", "share": 25}, "added_cations_1e14_per_cm2": {"Dy": 5.44, "Sr": 1.81}, "method": "Learned potentials made this structure. NEP89 quenched the two films, and PET-MAD relaxed them, and then, with every mass set to 25 u, melted the middle of the stack at 5000 K, held it at 3200 K for 4.5 ps, cooled it to 1400 K in 9 ps and then to 100 K, and relaxed it. r²SCAN in our DFT code at 500 eV (PAW, Γ point, dipole correction) then relaxed it for up to 12 steps, towards 0.12 eV/Å. Atoms tagged 0 stayed where the potentials put them, and those tagged 2 moved as one body. The undoped stacks' and crystalline oxides' values were calculated beforehand in our DFT code, with the same PAW files. A threshold shift is the vacuum step of a blank, which is the same stack with a layer of HfO₂, less this stack's. The learned potential is poor for open 4f shells, so it melted Y in place of Dy, and only the DFT relaxation tells the two apart. There Dy is trivalent, with its 4f electrons held in the core, so their levels are left out of the gap.", "check_against_measurements": "This method missed its check: for six elements, differences between mean shifts were 0.32 V off, where 0.25 was allowed and predicting no change gives 0.44. That supports a large change's direction, and not its size. The other quantities are unchecked. Measured with Dy alone, in other stacks: about −0.25 V from a 1 nm cap, of which an unknown share reached the interface (Van Elshocht et al., Journal of Vacuum Science and Technology B 27, 209, 2009). Measured with Sr alone, in other stacks: the most negative of five caps of unknown dose (Kirsch et al., Applied Physics Letters, 2008), whose shifts were 0.25 to 0.6 V in size (Sivasubramani et al., VLSI Symposium 2007).", "limits": "There is no silicon channel, gate metal or fixed charge, and the layer was put at the interface by hand. The potentials have no explicit long-range electrostatics. PET-MAD's energies favour large dipoles more than r²SCAN's do, so it probably exaggerates differences between layers. The slab's free faces can set its gap. The melt's height is fixed by an assumed volume for each oxide, which the added thickness mostly repeats.", "note": "This is one small glass. Its step scatters from glass to glass by 0.6 to 1.2 V, depending on the layer, so only the mean of many is a prediction. A state's shares are as our DFT code divides it among the atoms, and another division would give other shares.", "caution": "Some of these results are doubtful; see the notes after them.", "zero_of_the_shifts": "The blank only adds HfO₂ to HfO₂, which should shift nothing, yet its vacuum step lies 0.26 ± 0.05 V from that of the stack with no layer, for an unknown cause. So the zero of these shifts is unsure by about that much, and those from the blank were mostly more negative than the measured ones.", "threshold_shift_of_all_cells_V": {"mean": -0.654, "standard_error": 0.077, "cells": 128, "mean_from_the_stack_with_no_layer": -0.39}, "r2SCAN": {"vacuum_step_hafnia_less_silica_eV": -3.088, "slab_gap_eV": 2.881, "highest_filled_state_shares": {"O": 0.95, "Si": 0.04, "Hf": 0.0, "Sr": 0.0, "Dy": 0.01}, "lowest_empty_state_shares": {"O": 0.5, "Si": 0.0, "Hf": 0.5, "Sr": 0.0, "Dy": 0.0}, "threshold_shift_V": 1.998, "largest_force_left_eV_per_angstrom": 0.588, "dopants": {"Dy": {"effective_coordination_number": 5.51, "oxygen_bond_angstrom": 2.267, "share_of_its_oxygens_on_Si": 0.52, "share_of_its_oxygens_on_Hf": 0.52}, "Sr": {"effective_coordination_number": 4.9, "oxygen_bond_angstrom": 2.528, "share_of_its_oxygens_on_Si": 0.4, "share_of_its_oxygens_on_Hf": 0.6}}, "Si_O_Si_bridges": 40, "oxygens_on_one_Si": 16, "O_O_bonds": 0}, "structure_from_the_learned_potentials": {"cell_angstrom": [10.5, 10.5, 29.0], "elements": "O O O Si O O Si Si O O O O O O Si O O Si Si O O O Si O O Si Si Si Si O O O Si Si O O O O O O O O O Si O Si O O O O O O Si Si Si O Si O Si O Si O O Si O Si Si O O O O O O O Hf Hf O O O Hf O O O Hf O Hf Hf O O O O Hf O Hf O O Hf O Hf O Hf O O Hf O Hf O O O O O O Hf O O O O Hf Hf Hf O O O O O Hf O Hf O O O Hf Hf Hf O O Hf O Hf O O O O O Sr O O O Dy O O Dy Dy O O Sr O Dy Dy O Dy O O", "tags": "0101010001001100011110011111000000101000011100110011001110000000111100112121111221111222211111112111122221221222211122112221111212112112212211211111111111111111111", "positions_angstrom": [[1.491, 1.993, 8.702], [2.471, 3.866, 10.438], [9.067, 2.102, 5.196], [3.803, 7.138, 11.939], [9.126, 8.83, 7.354], [3.572, 8.579, 12.684], [10.117, 4.784, 8.078], [3.852, 3.66, 6.365], [1.049, 8.034, 7.42], [5.242, 8.763, 9.861], [8.272, 7.332, 5.353], [5.706, 0.946, 7.923], [7.306, 2.105, 9.715], [0.31, 10.234, 8.42], [5.2, 6.271, 6.98], [8.322, 10.027, 5.158], [3.523, 3.583, 7.925], [0.671, 0.851, 9.496], [1.816, 2.905, 16.069], [0.485, 2.918, 11.983], [0.877, 6.886, 14.387], [2.605, 4.09, 5.453], [10.39, 8.672, 8.356], [1.611, 0.08, 10.558], [0.179, 5.365, 12.284], [8.484, 2.163, 10.837], [6.217, 9.691, 10.709], [10.259, 4.176, 11.226], [1.323, 4.971, 5.827], [8.034, 4.657, 5.55], [4.728, 7.453, 5.974], [4.507, 6.543, 8.427], [7.152, 0.854, 8.674], [3.943, 8.838, 6.27], [3.236, 7.434, 10.399], [4.949, 4.838, 6.275], [10.332, 4.719, 9.677], [9.481, 3.463, 7.374], [6.614, 1.457, 5.477], [8.233, 0.871, 7.455], [0.058, 4.29, 5.088], [7.348, 10.072, 9.615], [9.843, 4.841, 18.241], [4.075, 7.941, 9.108], [1.112, 4.947, 7.455], [1.286, 8.006, 5.808], [9.784, 1.498, 10.11], [3.127, 1.163, 12.382], [4.82, 10.1, 5.843], [6.773, 6.34, 7.241], [8.673, 3.747, 11.261], [10.011, 8.199, 9.85], [9.26, 3.594, 5.757], [5.319, 1.043, 6.333], [2.796, 2.887, 9.216], [4.751, 3.028, 12.006], [4.318, 1.645, 11.329], [9.29, 6.03, 7.438], [9.034, 8.709, 5.729], [0.013, 8.662, 5.08], [8.076, 6.075, 6.357], [2.578, 8.879, 5.419], [1.52, 6.485, 5.33], [8.101, 0.973, 5.832], [5.497, 0.515, 11.399], [9.962, 8.481, 11.478], [1.103, 6.576, 12.819], [0.998, 7.937, 11.936], [3.565, 8.89, 7.849], [4.25, 2.17, 5.937], [8.957, 7.516, 12.211], [8.212, 1.5, 12.303], [6.799, 5.351, 23.214], [0.258, 1.837, 21.186], [4.087, 5.588, 23.314], [7.078, 8.587, 19.319], [5.171, 8.409, 18.742], [3.412, 2.798, 16.368], [5.531, 2.943, 18.427], [4.204, 1.686, 23.353], [8.111, 0.237, 23.356], [5.451, 5.227, 16.651], [7.24, 3.954, 19.967], [0.452, 8.487, 18.787], [9.227, 1.37, 18.486], [6.868, 7.279, 22.527], [1.305, 3.544, 21.745], [5.165, 7.301, 23.747], [10.385, 3.469, 23.333], [10.344, 9.462, 17.078], [7.085, 1.344, 17.22], [1.354, 5.345, 18.485], [5.787, 1.812, 14.794], [8.726, 0.138, 16.824], [6.437, 0.109, 19.725], [1.46, 3.59, 19.676], [9.461, 9.059, 23.149], [1.297, 6.863, 19.948], [5.346, 4.953, 18.545], [9.059, 7.647, 19.159], [0.816, 1.627, 19.065], [7.928, 8.037, 23.92], [8.214, 6.161, 21.383], [9.077, 5.088, 22.907], [5.594, 1.935, 21.92], [5.138, 1.798, 16.622], [2.618, 2.095, 22.272], [4.797, 5.376, 21.499], [1.615, 4.534, 16.492], [2.233, 5.001, 22.751], [2.882, 10.478, 23.513], [8.386, 8.992, 21.438], [6.289, 3.857, 21.765], [4.489, 0.006, 17.149], [3.248, 9.488, 21.127], [3.429, 5.374, 18.323], [10.16, 6.748, 23.393], [4.077, 8.915, 22.983], [3.542, 5.426, 15.994], [2.091, 9.869, 12.335], [4.534, 3.636, 23.828], [5.395, 10.496, 23.473], [7.922, 3.276, 22.812], [0.573, 10.182, 19.881], [2.345, 9.004, 18.076], [8.63, 5.712, 19.509], [2.689, 1.071, 19.52], [9.288, 1.78, 22.69], [7.484, 9.146, 17.491], [0.109, 0.331, 23.301], [3.577, 7.414, 15.811], [7.355, 1.889, 19.157], [6.731, 0.096, 21.848], [3.716, 9.877, 19.095], [1.381, 10.126, 14.192], [2.78, 7.329, 23.209], [1.59, 0.199, 21.78], [3.796, 4.582, 14.324], [1.197, 6.806, 22.002], [5.702, 8.75, 21.58], [8.112, 1.462, 21.031], [10.383, 5.082, 21.297], [0.739, 8.775, 22.116], [0.836, 6.957, 17.323], [6.111, 4.087, 13.608], [7.725, 5.694, 14.503], [2.634, 6.079, 12.511], [8.774, 0.607, 14.931], [5.39, 8.557, 16.455], [0.996, 1.994, 17.12], [3.86, 1.763, 9.797], [1.594, 8.545, 15.765], [7.095, 7.32, 13.245], [6.883, 9.152, 12.031], [6.803, 6.388, 18.951], [9.754, 5.525, 15.63], [10.148, 9.964, 12.112], [10.284, 1.245, 13.42], [2.629, 3.618, 12.607], [5.239, 6.51, 12.275], [6.85, 0.3, 13.579], [1.273, 2.738, 14.567], [6.525, 8.943, 14.736]]}, "structure_after_r2SCAN": {"cell_angstrom": [10.5, 10.5, 29.0], "elements": "O O O Si O O Si Si O O O O O O Si O O Si Si O O O Si O O Si Si Si Si O O O Si Si O O O O O O O O O Si O Si O O O O O O Si Si Si O Si O Si O Si O O Si O Si Si O O O O O O O Hf Hf O O O Hf O O O Hf O Hf Hf O O O O Hf O Hf O O Hf O Hf O Hf O O Hf O Hf O O O O O O Hf O O O O Hf Hf Hf O O O O O Hf O Hf O O O Hf Hf Hf O O Hf O Hf O O O O O Sr O O O Dy O O Dy Dy O O Sr O Dy Dy O Dy O O", "tags": "0101010001001100011110011111000000101000011100110011001110000000111100112121111221111222211111112111122221221222211122112221111212112112212211211111111111111111111", "positions_angstrom": [[1.491, 1.993, 8.702], [2.476, 3.88, 10.37], [9.067, 2.102, 5.196], [3.888, 7.082, 11.941], [9.126, 8.83, 7.354], [3.702, 8.45, 12.83], [10.117, 4.784, 8.078], [3.852, 3.66, 6.365], [1.049, 8.034, 7.42], [5.419, 8.725, 9.64], [8.272, 7.332, 5.353], [5.706, 0.946, 7.923], [7.143, 2.174, 9.652], [0.387, 10.189, 8.592], [5.2, 6.271, 6.98], [8.322, 10.027, 5.158], [3.523, 3.583, 7.925], [0.543, 0.962, 9.553], [1.548, 2.332, 15.724], [0.369, 2.847, 11.727], [0.936, 6.729, 14.299], [2.605, 4.09, 5.453], [10.39, 8.672, 8.356], [1.139, 0.341, 10.967], [0.292, 5.213, 12.311], [8.345, 2.314, 10.723], [6.292, 9.62, 10.608], [10.193, 4.195, 11.15], [1.323, 4.971, 5.827], [8.034, 4.657, 5.55], [4.728, 7.453, 5.974], [4.507, 6.543, 8.427], [7.152, 0.854, 8.674], [3.943, 8.838, 6.27], [3.321, 7.669, 10.455], [4.949, 4.838, 6.275], [10.347, 4.806, 9.663], [9.481, 3.463, 7.374], [6.614, 1.457, 5.477], [8.233, 0.871, 7.455], [0.058, 4.29, 5.088], [7.483, 10.106, 9.635], [9.586, 4.195, 17.868], [4.128, 7.96, 9.066], [1.112, 4.947, 7.455], [1.286, 8.006, 5.808], [9.581, 1.616, 9.909], [3.289, 0.986, 12.336], [4.82, 10.1, 5.843], [6.773, 6.34, 7.241], [8.583, 3.881, 11.146], [10.014, 8.016, 9.764], [9.26, 3.594, 5.757], [5.319, 1.043, 6.333], [2.806, 2.87, 9.193], [4.729, 2.994, 11.935], [4.408, 1.588, 11.271], [9.29, 6.03, 7.438], [9.034, 8.709, 5.729], [0.013, 8.662, 5.08], [8.076, 6.075, 6.357], [2.578, 8.879, 5.419], [1.52, 6.485, 5.33], [8.101, 0.973, 5.832], [5.589, 0.461, 11.273], [9.81, 8.236, 11.37], [1.168, 6.511, 12.721], [0.909, 7.921, 11.923], [3.565, 8.89, 7.849], [4.25, 2.17, 5.937], [8.917, 7.054, 11.931], [8.131, 1.621, 12.174], [6.265, 4.626, 22.844], [-0.253, 1.113, 20.801], [3.552, 4.863, 22.944], [6.803, 7.76, 19.074], [4.912, 7.737, 18.334], [3.108, 2.008, 15.913], [5.35, 2.286, 17.808], [3.669, 0.96, 22.983], [7.576, -0.488, 22.986], [5.099, 4.783, 16.29], [6.748, 3.199, 19.628], [0.151, 7.767, 18.381], [8.834, 0.67, 18.031], [6.334, 6.554, 22.158], [0.77, 2.819, 21.375], [4.631, 6.576, 23.377], [9.85, 2.744, 22.963], [10.103, 8.785, 16.693], [6.621, 0.278, 16.872], [1.075, 4.633, 18.209], [5.656, 1.443, 14.508], [8.393, -0.605, 16.279], [5.862, -0.58, 19.386], [1.056, 2.862, 19.352], [8.927, 8.334, 22.779], [0.975, 6.131, 19.651], [5.096, 4.283, 18.127], [8.858, 6.819, 18.955], [0.459, 0.929, 18.638], [7.393, 7.312, 23.55], [7.68, 5.436, 21.013], [8.543, 4.363, 22.538], [5.06, 1.21, 21.55], [4.799, 1.111, 16.195], [2.083, 1.37, 21.902], [4.263, 4.65, 21.129], [1.393, 3.912, 16.262], [1.698, 4.276, 22.381], [2.347, 9.752, 23.143], [7.852, 8.267, 21.069], [5.754, 3.132, 21.396], [4.033, -0.712, 16.678], [2.777, 8.843, 20.766], [3.172, 4.699, 18.057], [9.626, 6.023, 23.024], [3.542, 8.19, 22.613], [3.12, 5.243, 15.869], [2.287, 9.75, 12.263], [4.0, 2.911, 23.458], [4.86, 9.771, 23.104], [7.388, 2.55, 22.442], [0.196, 9.489, 19.487], [2.058, 8.354, 17.86], [8.348, 4.922, 19.193], [2.354, 0.407, 19.044], [8.754, 1.055, 22.32], [7.385, 8.338, 17.383], [-0.425, -0.394, 22.931], [3.499, 7.152, 15.589], [6.973, 1.079, 18.711], [6.196, -0.63, 21.478], [3.477, 9.244, 18.788], [1.365, 9.94, 13.941], [2.246, 6.604, 22.839], [1.056, -0.526, 21.41], [3.374, 4.349, 14.24], [0.662, 6.081, 21.632], [5.167, 8.024, 21.21], [7.624, 0.696, 20.649], [9.828, 4.346, 20.882], [0.204, 8.05, 21.746], [0.801, 6.284, 17.014], [5.79, 3.969, 13.831], [7.613, 5.485, 14.448], [2.675, 6.047, 12.346], [8.803, 0.422, 14.67], [5.396, 8.118, 16.181], [0.715, 1.37, 16.732], [3.813, 1.692, 9.784], [1.638, 8.408, 15.582], [7.191, 7.109, 13.146], [6.73, 8.926, 11.962], [6.526, 5.68, 18.614], [9.772, 5.068, 15.207], [9.443, 9.644, 12.042], [10.203, 1.0, 12.948], [2.478, 3.419, 12.463], [5.288, 6.377, 12.235], [7.013, 0.141, 13.38], [1.006, 2.395, 14.219], [7.026, 8.847, 14.806]]}, "notes_on_the_results": {"known_limit": "Where our DFT code holds a lanthanide's 4f shell in the core, it uses pslibrary's PAW files with an added f projector. That projector was set by agreement with VASP, so a repeat in VASP isn't wholly independent. "}, "run_times": ["melt and quench of 2 cells with the learned potential PET-MAD, 64 runs (163 atoms): 3,008 to 5,317 s each on 4 vCPUs (AMD EPYC, Intel Xeon).", "r²SCAN relaxation in our DFT code, 128 runs (163 atoms): 132 to 800 s each on 16 vCPUs (AMD EPYC, Intel Xeon).", "HSE06 single point in our DFT code, 4 runs (163 atoms): 485 to 1,202 s each on 16 vCPUs (AMD EPYC, Intel Xeon)."]}